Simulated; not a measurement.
{"formula": "Na5SiP3", "space_group": "P2_1/c", "property": "Bader charges", "method": {"name": "r²SCAN, with Bader's analysis of the density", "program": "our DFT code", "known_error": "In our tests on over 100 crystals, our DFT code's and VASP's mean charges of an element differed by 0.01 e in the median, and by about 0.3 e at most, in perchlorates, where our DFT code's match a calculation with all the electrons."}, "notes": ["Sites are numbered by element in the order of the structure's list, and are given only where an element's atoms differ by 0.05 e or more.", "A Bader charge is not an oxidation state: in a salt it's usually smaller, and in an alloy it also counts how the atoms share the space.", "Our own script averages the atoms' charges, and gives any maximum of the density on a bond between two like atoms of a non-metal or metalloid to those atoms.", "The remaining notes are on the crystal's structure and ground state.", "The gap in r²SCAN is typically 20 to 30% too narrow, by our tests."], "values": {"mean_charges_e": {"Na": 0.81, "Si": 1.82, "P": -1.96}, "charges_of_unlike_sites_e": {"P1": -1.86, "P2": -2.01, "P3": -2.01}, "mean_basin_volumes_Å3": {"Na": 10.2, "Si": 10.2, "P": 42.1}}, "structure": {"cell": {"a": 7.892, "b": 7.275, "c": 15.196, "beta": 120.67}, "sites": [["Na", "4e", 0.0541, 0.0076, 0.2427], ["Na", "4e", 0.2434, 0.5268, 0.5811], ["Na", "4e", 0.3369, 0.6556, 0.2583], ["Na", "4e", 0.3411, 0.1633, 0.9187], ["Na", "4e", 0.4131, 0.0156, 0.5881], ["Si", "4e", 0.0109, 0.1385, 0.5834], ["P", "4e", 0.019, 0.181, 0.4348], ["P", "4e", 0.2596, 0.7422, 0.4207], ["P", "4e", 0.2972, 0.2291, 0.7212]], "relaxed_in": "r²SCAN", "starting_structure": "a calculated one from the Materials Project"}, "ground_state": {"method": "r²SCAN", "program": "our DFT code", "energy_above_hull_meV_per_atom": 0, "magnetic_order": "none"}, "run_times": {"this_property": ["Our DFT code, r²SCAN single point with Bader charges (36 atoms, 60 k-points): 29 s on 16 vCPUs (AMD EPYC)."]}}